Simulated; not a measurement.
{"formula": "C3H6AuIN2S", "space_group": "P2_1/c", "property": "electric field gradients and quadrupole couplings", "method": {"name": "r²SCAN+rVV10", "program": "dft", "known_error": "These runs use's own PAW data, which differ from the ground state's."}, "notes": ["The gradients are for atoms at rest. Vzz is the tensor's principal value of largest size. A coupling is the size of eQVzz/h, for the isotope's tabulated quadrupole moment Q (Stone, IAEA, INDC(NDS)-0833, 2021). A site's number counts its element's sites in the structure's order.", "Spin–orbit coupling is left out, which can move the gradients at and beside Au and I. In our tests it moved some heavy elements' by next to nothing, and Bi's in Bi₂Se₃ by over half.", "Our tests had no ²H, and no ¹⁴N in a molecule. Where water or a CH₃, NH₃ or NH₄ group turns, a measured coupling is an average, and can be far smaller.", "The remaining notes are on the crystal's structure and ground state.", "In our tests on compounds of Rh, Ir, Pd, Pt or Au with oxygen or a halogen, the gap in r²SCAN+rVV10 was typically 30 to 50% narrower than HSE06's, which may itself be too wide.", "With spin–orbit coupling a gap in r²SCAN+rVV10 is usually too narrow, so it needn't be nearer the real one than the gap without."], "caution": "The crystal's structure or ground state is in some doubt; see the notes after the results.", "values": {"sites": {"Au1": {"Vzz_1e21_V_per_m2": -50.7, "asymmetry": 0.42, "Vzz_axis": "towards a neighbouring S", "isotope": "197Au", "quadrupole_coupling_size_MHz": 671, "highest_NQR_line_MHz": 345}, "Au2": {"Vzz_1e21_V_per_m2": -38.0, "asymmetry": 0.45, "Vzz_axis": "towards a neighbouring I", "isotope": "197Au", "quadrupole_coupling_size_MHz": 502, "highest_NQR_line_MHz": 260}, "C1": {"Vzz_1e21_V_per_m2": 2.96, "asymmetry": 0.2}, "C2": {"Vzz_1e21_V_per_m2": 3.47, "asymmetry": 0.4}, "C3": {"Vzz_1e21_V_per_m2": 3.42, "asymmetry": 0.36}, "N1": {"Vzz_1e21_V_per_m2": -7.96, "asymmetry": 0.26, "isotope": "14N", "quadrupole_coupling_size_MHz": 3.93, "highest_NQR_line_MHz": 3.21}, "N2": {"Vzz_1e21_V_per_m2": -8.11, "asymmetry": 0.28, "isotope": "14N", "quadrupole_coupling_size_MHz": 4.01, "highest_NQR_line_MHz": 3.29}, "H1": {"Vzz_1e21_V_per_m2": 2.51, "asymmetry": 0.05, "isotope": "2H", "quadrupole_coupling_size_MHz": 0.173, "highest_NQR_line_MHz": 0.132}, "H2": {"Vzz_1e21_V_per_m2": 3.36, "asymmetry": 0.17, "isotope": "2H", "quadrupole_coupling_size_MHz": 0.232, "highest_NQR_line_MHz": 0.184}, "H3": {"Vzz_1e21_V_per_m2": 2.61, "asymmetry": 0.04, "isotope": "2H", "quadrupole_coupling_size_MHz": 0.18, "highest_NQR_line_MHz": 0.137}, "H4": {"Vzz_1e21_V_per_m2": 3.29, "asymmetry": 0.18, "isotope": "2H", "quadrupole_coupling_size_MHz": 0.227, "highest_NQR_line_MHz": 0.181}, "H5": {"Vzz_1e21_V_per_m2": 2.58, "asymmetry": 0.04, "isotope": "2H", "quadrupole_coupling_size_MHz": 0.178, "highest_NQR_line_MHz": 0.135}, "H6": {"Vzz_1e21_V_per_m2": 2.52, "asymmetry": 0.05, "isotope": "2H", "quadrupole_coupling_size_MHz": 0.174, "highest_NQR_line_MHz": 0.133}, "S": {"Vzz_1e21_V_per_m2": 20.1, "asymmetry": 0.44, "isotope": "33S", "quadrupole_coupling_size_MHz": 33.7, "highest_NQR_line_MHz": 17.4}, "I": {"Vzz_1e21_V_per_m2": 55.4, "asymmetry": 0.05, "isotope": "127I", "quadrupole_coupling_size_MHz": 921, "highest_NQR_line_MHz": 276}}}, "structure": {"cell": {"a": 6.321, "b": 14.105, "c": 8.197, "beta": 100.31}, "sites": [["Au", "2a", 0, 0, 0], ["Au", "2b", 0.5, 0, 0], ["C", "4e", 0.0176, 0.1159, 0.6554], ["C", "4e", 0.128, 0.1618, 0.413], ["C", "4e", 0.2852, 0.0877, 0.5031], ["N", "4e", 0.0111, 0.6798, 0.9657], ["N", "4e", 0.1744, 0.056, 0.6362], ["H", "4e", 0.0339, 0.1344, 0.2974], ["H", "4e", 0.1328, 0.7275, 0.9821], ["H", "4e", 0.2089, 0.2267, 0.3865], ["H", "4e", 0.244, 0.0129, 0.7297], ["H", "4e", 0.3094, 0.0288, 0.4223], ["H", "4e", 0.4408, 0.1189, 0.556], ["S", "4e", 0.1382, 0.6133, 0.6935], ["I", "4e", 0.461, 0.6634, 0.3553]], "relaxed_in": "r²SCAN+rVV10", "starting_structure": "a measured one from the Crystallography Open Database"}, "ground_state": {"method": "r²SCAN+rVV10", "program": "dft", "energy_above_hull_meV_per_atom": 146, "magnetic_order": "none"}, "notes_on_the_results": {"notes": ["By Löwdin's projections in the DFT code, Au1's d orbitals hold 9.68 electrons, and dxy + dx²−y² − (dxz + dyz)/2 − dz² is +0.24, with z along the axis of Vzz; Au2's d orbitals hold 9.77 electrons, and dxy + dx²−y² − (dxz + dyz)/2 − dz² is +0.16, with z along the axis of Vzz. These counts move charge from anions to cations, so they compare only between sites with like neighbours, and to about 0.03 electron. A positive imbalance makes Vzz more positive, but uneven p orbitals, which aren't counted, often outweigh it.", "The gradient at Au1 and Au2 is less sure than the known error says. Those of linear gold(I) were 11 to 38% too small, and those of square-planar gold(III) up to 1.9 mm/s off, most of all where the measured one is near zero.", "The remaining notes are on the crystal's structure and ground state.", "The ground state's band edges weren't searched for again with spin–orbit coupling, so its gap with that may be too wide."]}, "run_times": {"this_property": ["r²SCAN+rVV10 single point with electric field gradients (56 atoms, 60 k-points): 1.8 min on 4 vCPUs (Intel Xeon).", "r²SCAN+rVV10 single point (56 atoms, 60 k-points): 41 s on 16 vCPUs (AMD EPYC).", "Together these used 18 vCPU-minutes."]}}